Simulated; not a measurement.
{"formula": "Ca4AsPO", "space_group": "I4mm", "property": "point defect", "of": {"defect": "Li on Ca's site", "site": ["Ca", "4b", 0, 0.5, 0.1679]}, "method": {"name": "r²SCAN supercell at one k-point, searched from several starting structures in PBEsol, corrected for its size, and set against HSE06's band edges", "program": "VASP 6.6.1, with our DFT code for the band edges and the permittivity, and pydefect 0.10.1 for the correction", "known_error": "Twenty-four acceptors' levels were 0.26 eV from measured ones on average, and mostly too deep; formation energies were 0.5 eV off for Schottky and Frenkel pairs, nearly all in halides, and a like calculation of neutral oxygen vacancies was 0.8 eV off."}, "notes": ["Charges from +1 to −1 were calculated, in a supercell of 49 atoms whose images lie 10.1 Å apart. There, at one mean-value k-point, away from Γ, VASP relaxed twelve defect structures with PBEsol, and then, with r²SCAN, the best at each charge that the defect held. A relaxation stops, often at its first step in the second functional, once it is predicted to gain under 4 meV more in the first or 8 meV in the second, and that gain is counted. One that runs out of steps may have up to 50 meV left. The size correction (after Kumagai and Oba) uses a static permittivity of 21 to 24 by axis. Of three sites it is on the one that is lowest at a charge of −1, by 0.46 and 0.49 eV in PBEsol. Its other charges were started only there, and on another site its levels may differ.", "Only the nearest neighbours are listed, so longer bonds may be left out.", "The remaining notes are on the crystal's structure and ground state.", "The gap in r²SCAN is typically 20 to 30% too narrow, by our tests."], "caution": "Some of these results are doubtful; see the notes after them.", "structure": {"cell": {"a": 4.508, "c": 15.245}, "sites": [["Ca", "2a", 0, 0, 0], ["Ca", "2a", 0, 0, 0.3455], ["Ca", "4b", 0, 0.5, 0.1679], ["As", "2a", 0, 0, 0.8071], ["P", "2a", 0, 0, 0.5342], ["O", "2a", 0, 0, 0.164]], "relaxed_in": "r²SCAN", "starting_structure": "a calculated one from the Alexandria database"}, "values": {"host_band_gap_eV": 2.03, "stable_charges": [0, -1], "transition_levels": [{"charges": "0/-1", "above_valence_band_eV": 0.02, "below_conduction_band_eV": 2.01, "kind": "shallow acceptor"}], "formation_energy_with_fermi_level_at_valence_band_top_eV": {"0": 1.21, "-1": 1.22}, "formation_energy_with_fermi_level_in_mid_gap_eV": 0.21, "growth_for_these_energies": {"favours_the_defect": "most", "chemical_potentials_from_elements_at_0_K_eV": {"Li": -1.03, "Ca": -1.78}, "in_equilibrium_with": ["solid Ca₄P₂O from the Materials Project", "solid CaO from the Materials Project", "solid CaP from the Materials Project", "solid LiCaP from the Materials Project"]}}, "ground_state": {"method": "r²SCAN", "program": "our DFT code", "energy_above_hull_meV_per_atom": 1, "magnetic_order": "none"}, "notes_on_the_results": {"notes": ["Aligned by the mean electrostatic potential, HSE06's valence-band top lies 0.26 eV below r²SCAN's, and its conduction-band bottom 0.14 eV above r²SCAN's, whose gap is 1.63 eV with the supercell's settings. Unless it is said below, a deep level stays put while those edges move, so its depth changes by that edge's shift.", "The level (0/−1) is shallow: no deeper state of its hole was found by a search that began in PBEsol, and a hydrogen-like model with a calculated band mass of 0.64 free-electron masses binds it by roughly 0.016 eV.", "At a charge of −1, it has 2 O at 2.12 to 2.15 Å, 2 As at 3.14 Å and 2 P at 3.14 Å, where Ca had 2 O at 2.26 Å, 2 P at 3.04 Å and 2 As at 3.10 Å.", "With the Fermi level at the valence-band top, the formation energy is 2.70 eV at a charge of +1. By these runs that charge is never stable, and in a larger cell the defect may not keep it.", "O₂ is taken as no richer than at 1000 K and 1 bar, and all else is at 0 K. With the Fermi level less than 0.81 eV below the conduction-band bottom its energy is below zero, so it would form until it had pushed the Fermi level back."]}, "run_times": {"this_property": ["Our DFT code, r²SCAN single point (7 atoms, 75 k-points): 5 s on 4 vCPUs (Intel Xeon).", "Our DFT code, HSE06 single point with band energies (7 atoms, 75 k-points, bands at 1 k-point): 16 s on 16 vCPUs (AMD EPYC).", "Our DFT code, r²SCAN single point with band energies (7 atoms, 147 k-points, bands at 4 k-points): 6 s on 4 vCPUs (Intel Xeon).", "Our DFT code, r²SCAN DFPT Γ-point phonons, permittivity and Born charges with their ground state (7 atoms, 100 k-points, 600-point k-mesh for the density and further k-points of its own for the field's response): 45 s on 16 vCPUs (Intel Xeon).", "pydefect, finite-size charge corrections, 13 runs: 2 to 3 s each on 4 vCPUs, summing to 30 s.", "Its runs, timed or not, include those on the perfect crystal, and any on an element, but not those behind its hull of competing phases."]}}